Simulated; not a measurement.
{"material": "amorphous SiO₂/largely crystalline HfO₂ with an oxide layer of 75% Al and 25% W", "family": "dipole layers between amorphous silica and largely crystalline hafnia", "design": {"dopant": "W", "codopant": "Al", "share": 75}, "added_cations_1e14_per_cm2": {"Al": 5.44, "W": 1.81}, "method": "Learned potentials made this structure. NEP89 quenched the two films, and PET-MAD relaxed them, and then, with every mass set to 25 u, melted the middle of the stack at 5000 K, held it at 3200 K for 4.5 ps, cooled it to 1400 K in 9 ps and then to 100 K, and relaxed it. r²SCAN at 500 eV (PAW, Γ point, dipole correction) then relaxed it for up to 12 steps, towards 0.12 eV/Å. Atoms tagged 0 stayed where the potentials put them, and those tagged 2 moved as one body. The undoped stacks' and crystalline oxides' values were calculated beforehand in the DFT code, with the same PAW files. A threshold shift is the vacuum step of a blank, which is the same stack with a layer of HfO₂, less this stack's.", "check_against_measurements": "This method missed its check: for six elements, differences between mean shifts were 0.32 V off, where 0.25 was allowed and predicting no change gives 0.44. That supports a large change's direction, and not its size. The other quantities are unchecked. Measured with Al alone, in other stacks: +40 mV for each 10¹⁴/cm² (Suarez-Segovia et al., IEEE Electron Device Letters), and +0.12 V for 0.56 nm of its oxide (Zheng et al., IEEE Transactions on Electron Devices, 2022). No measured shift was compared for W.", "limits": "There is no silicon channel, gate metal or fixed charge, and the layer was put at the interface by hand. The potentials have no explicit long-range electrostatics. PET-MAD's energies favour large dipoles more than r²SCAN's do, so it probably exaggerates differences between layers. The slab's free faces can set its gap. The melt's height is fixed by an assumed volume for each oxide, which the added thickness mostly repeats.", "note": "This is one small glass. Its step scatters from glass to glass by 0.6 to 1.2 V, depending on the layer, so only the mean of many is a prediction. A state's shares are as the DFT code divides it among the atoms, and another division would give other shares.", "zero_of_the_shifts": "The blank only adds HfO₂ to HfO₂, which should shift nothing, yet its vacuum step lies 0.26 ± 0.05 V from that of the stack with no layer, for an unknown cause. So the zero of these shifts is unsure by about that much, and those from the blank were mostly more negative than the measured ones.", "threshold_shift_of_all_cells_V": {"mean": 0.065, "standard_error": 0.077, "cells": 125, "mean_from_the_stack_with_no_layer": 0.329}, "r2SCAN": {"vacuum_step_hafnia_less_silica_eV": -1.84, "slab_gap_eV": 3.634, "highest_filled_state_shares": {"O": 0.95, "Si": 0.03, "Hf": 0.0, "W": 0.0, "Al": 0.01}, "lowest_empty_state_shares": {"O": 0.39, "Si": 0.0, "Hf": 0.07, "W": 0.52, "Al": 0.02}, "threshold_shift_V": 0.669, "largest_force_left_eV_per_angstrom": 0.055, "dopants": {"Al": {"effective_coordination_number": 4.6, "oxygen_bond_angstrom": 1.821, "share_of_its_oxygens_on_Si": 0.17, "share_of_its_oxygens_on_Hf": 0.71}, "W": {"effective_coordination_number": 4.01, "oxygen_bond_angstrom": 1.82, "share_of_its_oxygens_on_Si": 0.0, "share_of_its_oxygens_on_Hf": 0.44}}, "Si_O_Si_bridges": 46, "oxygens_on_one_Si": 4, "O_O_bonds": 0}, "structure_from_the_learned_potentials": {"cell_angstrom": [10.5, 10.5, 29.0], "elements": "O O O O O Si Si O O O O O O O Si O O Si O O O Si Si Si Si O O Si O O O Si O Si O O O O O O O Si O O O Si O Si O O Si Si O O Si O Si O O Si Si O O O Si O Si O O Si O Si Hf Hf Hf Hf Hf O O O O Hf O O Hf O Hf Hf Hf O O O O Hf O Hf O O O O O O O O O O O O O O O Hf Hf O Hf O Hf O O O Hf O Hf O O O O Hf O Hf O Hf Hf Hf O O O O O O O O O Hf O O O W Al O O O O O O Al O Al Al O O Al O O W O Al", "tags": "11101111001111100001111010001011000001101101100001000001001011000110000121212121212221212211122211122221221121121221221211112211111121221221221111111111111111111111111", "positions_angstrom": [[4.376, 9.001, 11.814], [2.53, 7.67, 10.439], [2.096, 4.639, 10.058], [6.349, 4.383, 5.73], [6.945, 9.028, 9.179], [3.528, 7.596, 11.753], [1.629, 4.219, 11.558], [4.715, 6.506, 11.527], [3.03, 7.819, 6.083], [0.044, 4.913, 8.461], [10.443, 0.163, 10.037], [7.964, 2.989, 12.072], [8.215, 10.181, 11.342], [6.982, 5.182, 11.332], [3.438, 10.299, 11.764], [4.617, 9.996, 6.251], [5.6, 1.878, 5.737], [1.66, 4.864, 8.517], [2.139, 3.711, 7.485], [1.272, 4.865, 15.593], [7.191, 7.738, 11.422], [6.665, 3.619, 11.359], [2.485, 8.925, 9.399], [7.954, 4.515, 5.995], [6.231, 6.526, 10.916], [3.749, 8.804, 8.432], [10.024, 2.492, 7.416], [2.183, 3.877, 5.864], [6.53, 2.917, 9.895], [4.959, 3.397, 7.81], [10.443, 9.358, 12.495], [9.413, 2.825, 11.377], [3.728, 3.622, 5.434], [8.817, 10.15, 6.131], [9.662, 0.844, 5.399], [1.021, 2.878, 5.269], [1.15, 9.013, 8.429], [5.218, 3.448, 12.079], [6.255, 6.532, 9.287], [2.187, 6.271, 7.922], [0.042, 3.936, 11.642], [4.037, 2.502, 11.516], [5.723, 0.973, 8.209], [9.349, 8.418, 9.799], [2.675, 10.268, 10.325], [6.803, 7.678, 8.282], [1.872, 5.429, 5.456], [10.202, 9.527, 8.913], [5.679, 7.827, 7.113], [4.374, 1.05, 12.107], [5.149, 3.364, 6.182], [10.038, 2.383, 5.788], [9.385, 9.998, 7.632], [8.171, 4.303, 7.61], [5.798, 0.552, 6.627], [4.035, 2.326, 9.909], [9.48, 3.697, 8.358], [8.848, 3.365, 5.249], [10.0, 1.491, 12.101], [4.233, 8.568, 6.918], [7.906, 8.85, 10.486], [9.206, 2.958, 9.768], [7.244, 10.468, 6.248], [8.555, 5.945, 5.478], [9.135, 7.288, 6.198], [2.548, 2.928, 11.976], [5.341, 2.36, 8.96], [8.223, 7.359, 7.556], [0.26, 7.228, 6.375], [1.817, 6.752, 6.411], [8.934, 8.699, 5.396], [9.824, 10.481, 11.549], [1.008, 1.33, 23.315], [5.476, 4.896, 19.602], [3.602, 3.081, 22.23], [2.493, 10.063, 18.623], [8.85, 6.58, 22.207], [8.528, 2.768, 16.024], [2.486, 4.829, 21.935], [8.523, 8.703, 18.212], [7.731, 4.831, 21.922], [2.599, 2.966, 18.658], [4.973, 3.085, 23.704], [7.415, 10.075, 23.74], [6.267, 1.329, 23.326], [9.099, 10.146, 20.152], [3.603, 6.582, 22.228], [7.927, 2.8, 18.145], [8.848, 10.08, 22.206], [2.159, 3.078, 23.751], [0.918, 8.931, 17.816], [6.807, 1.093, 18.116], [4.055, 1.264, 18.099], [6.268, 4.83, 23.324], [10.217, 3.08, 23.682], [1.012, 4.828, 23.317], [4.404, 5.162, 17.979], [1.495, 1.308, 18.207], [9.86, 6.591, 17.32], [5.012, 1.337, 21.745], [5.013, 8.331, 21.743], [7.416, 6.58, 23.738], [2.158, 6.581, 23.744], [3.895, 10.176, 20.14], [7.732, 8.33, 21.919], [10.26, 1.334, 21.725], [9.206, 1.102, 18.149], [9.058, 3.084, 19.934], [10.26, 8.334, 21.727], [1.97, 4.884, 18.409], [1.129, 10.021, 20.041], [6.269, 8.328, 23.322], [7.949, 6.767, 18.028], [7.416, 3.082, 23.74], [1.011, 8.331, 23.315], [3.918, 6.478, 20.141], [3.601, 10.084, 22.227], [4.972, 10.084, 23.699], [0.335, 7.172, 14.349], [2.157, 10.081, 23.748], [2.009, 0.641, 14.714], [9.16, 6.508, 19.918], [5.398, 1.259, 19.633], [6.409, 9.854, 19.672], [10.218, 6.582, 23.681], [4.972, 6.582, 23.703], [1.072, 3.132, 19.984], [5.132, 8.309, 19.731], [7.259, 4.782, 17.927], [0.784, 7.555, 16.335], [1.199, 6.843, 19.598], [0.152, 4.94, 19.485], [8.849, 3.081, 22.207], [10.474, 1.362, 19.655], [2.484, 1.333, 21.932], [10.26, 4.829, 21.729], [4.308, 5.24, 15.381], [2.487, 8.334, 21.934], [5.01, 4.835, 21.744], [3.762, 0.902, 15.405], [10.216, 10.086, 23.681], [7.731, 1.33, 21.929], [0.638, 2.05, 15.253], [10.311, 8.383, 19.534], [3.966, 3.087, 20.089], [1.8, 5.285, 12.718], [5.806, 3.137, 16.569], [10.136, 3.459, 15.789], [2.805, 6.584, 18.688], [2.47, 6.738, 16.861], [2.589, 7.678, 13.039], [2.287, 10.388, 12.93], [10.104, 3.886, 17.634], [6.501, 6.791, 16.637], [6.956, 4.889, 14.773], [0.707, 5.492, 14.019], [3.042, 3.215, 16.672], [1.143, 8.555, 13.461], [4.403, 2.089, 16.498], [3.615, 8.318, 18.422], [9.758, 4.441, 14.321], [7.96, 10.309, 18.727], [1.313, 9.352, 15.15], [6.434, 6.77, 19.506], [5.944, 5.04, 16.12], [6.406, 3.058, 19.626], [2.869, 4.998, 16.47]]}, "structure_after_r2SCAN": {"cell_angstrom": [10.5, 10.5, 29.0], "elements": "O O O O O Si Si O O O O O O O Si O O Si O O O Si Si Si Si O O Si O O O Si O Si O O O O O O O Si O O O Si O Si O O Si Si O O Si O Si O O Si Si O O O Si O Si O O Si O Si Hf Hf Hf Hf Hf O O O O Hf O O Hf O Hf Hf Hf O O O O Hf O Hf O O O O O O O O O O O O O O O Hf Hf O Hf O Hf O O O Hf O Hf O O O O Hf O Hf O Hf Hf Hf O O O O O O O O O Hf O O O W Al O O O O O O Al O Al Al O O Al O O W O Al", "tags": "11101111001111100001111010001011000001101101100001000001001011000110000121212121212221212211122211122221221121121221221211112211111121221221221111111111111111111111111", "positions_angstrom": [[4.454, 9.058, 11.716], [2.548, 7.72, 10.476], [2.11, 4.626, 10.052], [6.349, 4.383, 5.73], [6.962, 9.025, 9.191], [3.595, 7.652, 11.755], [1.654, 4.285, 11.574], [4.756, 6.535, 11.541], [3.03, 7.819, 6.083], [0.044, 4.913, 8.461], [10.442, 0.188, 10.008], [8.002, 3.01, 12.089], [8.265, 10.171, 11.36], [7.03, 5.187, 11.293], [3.512, 10.353, 11.689], [4.617, 9.996, 6.251], [5.6, 1.878, 5.737], [1.66, 4.864, 8.517], [2.139, 3.711, 7.485], [1.58, 5.195, 15.591], [7.227, 7.738, 11.427], [6.711, 3.628, 11.352], [2.487, 8.943, 9.396], [7.954, 4.515, 5.995], [6.264, 6.533, 10.916], [3.749, 8.804, 8.432], [10.024, 2.492, 7.416], [2.183, 3.877, 5.864], [6.548, 2.891, 9.907], [4.959, 3.397, 7.81], [10.566, 9.424, 12.464], [9.456, 2.861, 11.395], [3.728, 3.622, 5.434], [8.817, 10.15, 6.131], [9.662, 0.844, 5.399], [1.021, 2.878, 5.269], [1.15, 9.013, 8.429], [5.266, 3.497, 12.086], [6.25, 6.542, 9.29], [2.187, 6.271, 7.922], [0.085, 3.959, 11.699], [4.072, 2.577, 11.518], [5.723, 0.973, 8.209], [9.372, 8.414, 9.806], [2.696, 10.314, 10.285], [6.803, 7.678, 8.282], [1.872, 5.429, 5.456], [10.202, 9.527, 8.913], [5.679, 7.827, 7.113], [4.429, 1.109, 12.066], [5.149, 3.364, 6.182], [10.038, 2.383, 5.788], [9.385, 9.998, 7.632], [8.171, 4.303, 7.61], [5.798, 0.552, 6.627], [4.038, 2.392, 9.916], [9.48, 3.697, 8.358], [8.848, 3.365, 5.249], [10.044, 1.517, 12.091], [4.233, 8.568, 6.918], [7.934, 8.851, 10.493], [9.235, 2.993, 9.79], [7.244, 10.468, 6.248], [8.555, 5.945, 5.478], [9.135, 7.288, 6.198], [2.603, 3.015, 12.052], [5.348, 2.365, 8.962], [8.223, 7.359, 7.556], [0.26, 7.228, 6.375], [1.817, 6.752, 6.411], [8.934, 8.699, 5.396], [9.87, 10.509, 11.536], [1.397, 1.704, 23.349], [5.822, 5.27, 19.617], [3.991, 3.454, 22.264], [2.83, 10.416, 18.646], [9.24, 6.954, 22.241], [8.819, 3.113, 16.086], [2.875, 5.203, 21.969], [8.842, 9.057, 18.243], [8.12, 5.205, 21.956], [2.952, 3.343, 18.688], [5.362, 3.458, 23.738], [7.804, 10.449, 23.774], [6.656, 1.703, 23.36], [9.457, 10.508, 20.181], [3.992, 6.956, 22.261], [8.289, 3.18, 18.219], [9.238, 10.454, 22.24], [2.548, 3.452, 23.785], [1.246, 9.292, 17.855], [7.174, 1.471, 18.166], [4.405, 1.624, 18.089], [6.657, 5.204, 23.358], [10.606, 3.454, 23.716], [1.401, 5.202, 23.351], [4.72, 5.556, 18.021], [1.853, 1.671, 18.263], [10.201, 6.936, 17.391], [5.401, 1.71, 21.779], [5.402, 8.704, 21.777], [7.805, 6.954, 23.772], [2.547, 6.955, 23.778], [4.247, 10.55, 20.16], [8.121, 8.704, 21.953], [10.649, 1.708, 21.759], [9.569, 1.47, 18.201], [9.426, 3.468, 19.984], [10.649, 8.708, 21.761], [2.296, 5.25, 18.423], [1.49, 10.377, 20.077], [6.658, 8.702, 23.356], [8.268, 7.129, 18.038], [7.805, 3.455, 23.774], [1.4, 8.705, 23.349], [4.274, 6.848, 20.174], [3.99, 10.457, 22.26], [5.361, 10.457, 23.732], [0.564, 7.49, 14.428], [2.546, 10.455, 23.782], [2.218, 0.96, 14.621], [9.514, 6.87, 19.965], [5.745, 1.631, 19.64], [6.757, 10.222, 19.697], [10.608, 6.955, 23.715], [5.361, 6.956, 23.737], [1.434, 3.507, 20.01], [5.475, 8.687, 19.76], [7.551, 5.133, 17.945], [1.084, 7.918, 16.368], [1.56, 7.21, 19.627], [0.502, 5.313, 19.514], [9.238, 3.455, 22.241], [10.846, 1.724, 19.689], [2.873, 1.707, 21.966], [10.649, 5.203, 21.763], [4.603, 5.616, 15.412], [2.876, 8.708, 21.968], [5.399, 5.209, 21.778], [3.928, 1.277, 15.371], [10.605, 10.46, 23.714], [8.12, 1.704, 21.963], [0.905, 2.388, 15.225], [10.66, 8.734, 19.564], [4.328, 3.459, 20.112], [1.86, 5.443, 12.634], [6.054, 3.49, 16.561], [10.421, 3.804, 15.818], [3.167, 6.938, 18.702], [2.774, 7.104, 16.878], [2.734, 7.799, 13.095], [2.4, 10.442, 12.902], [10.421, 4.242, 17.662], [6.867, 7.118, 16.613], [7.206, 5.194, 14.74], [0.97, 5.834, 14.041], [3.337, 3.588, 16.697], [1.36, 8.841, 13.471], [4.655, 2.438, 16.466], [3.954, 8.67, 18.45], [10.009, 4.806, 14.388], [8.315, 10.673, 18.761], [1.54, 9.707, 15.173], [6.777, 7.152, 19.517], [6.245, 5.377, 16.122], [6.762, 3.43, 19.664], [3.153, 5.361, 16.483]]}, "run_times": ["melt and quench of 2 cells with the learned potential PET-MAD, 64 runs (167 atoms): 2,477 to 5,431 s each on 4 vCPUs (AMD EPYC, Intel Xeon).", "r²SCAN relaxation, 128 runs (167 atoms): 90 to 1,024 s each on 16 vCPUs (AMD EPYC, Intel Xeon).", "HSE06 single point, 4 runs (167 atoms): 403 to 511 s each on 16 vCPUs (AMD EPYC)."]}